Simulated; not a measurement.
{"material": "amorphous SiO₂/largely crystalline HfO₂ with an oxide layer of 75% Sn and 25% Na", "family": "dipole layers between amorphous silica and largely crystalline hafnia", "design": {"dopant": "Na", "codopant": "Sn", "share": 75}, "added_cations_1e14_per_cm2": {"Na": 1.81, "Sn": 5.44}, "method": "Learned potentials made this structure. NEP89 quenched the two films, and PET-MAD relaxed them, and then, with every mass set to 25 u, melted the middle of the stack at 5000 K, held it at 3200 K for 4.5 ps, cooled it to 1400 K in 9 ps and then to 100 K, and relaxed it. r²SCAN at 500 eV (PAW, Γ point, dipole correction) then relaxed it for up to 12 steps, towards 0.12 eV/Å. Atoms tagged 0 stayed where the potentials put them, and those tagged 2 moved as one body. The undoped stacks' and crystalline oxides' values were calculated beforehand in the DFT code, with the same PAW files. A threshold shift is the vacuum step of a blank, which is the same stack with a layer of HfO₂, less this stack's.", "check_against_measurements": "This method missed its check: for six elements, differences between mean shifts were 0.32 V off, where 0.25 was allowed and predicting no change gives 0.44. That supports a large change's direction, and not its size. The other quantities are unchecked. No measured shift was compared for Na. No measured shift was compared for Sn.", "limits": "There is no silicon channel, gate metal or fixed charge, and the layer was put at the interface by hand. The potentials have no explicit long-range electrostatics. PET-MAD's energies favour large dipoles more than r²SCAN's do, so it probably exaggerates differences between layers. The slab's free faces can set its gap. The melt's height is fixed by an assumed volume for each oxide, which the added thickness mostly repeats.", "note": "This is one small glass. Its step scatters from glass to glass by 0.6 to 1.2 V, depending on the layer, so only the mean of many is a prediction. A state's shares are as the DFT code divides it among the atoms, and another division would give other shares.", "zero_of_the_shifts": "The blank only adds HfO₂ to HfO₂, which should shift nothing, yet its vacuum step lies 0.26 ± 0.05 V from that of the stack with no layer, for an unknown cause. So the zero of these shifts is unsure by about that much, and those from the blank were mostly more negative than the measured ones.", "threshold_shift_of_all_cells_V": {"mean": -0.454, "standard_error": 0.077, "cells": 123, "mean_from_the_stack_with_no_layer": -0.196}, "r2SCAN": {"vacuum_step_hafnia_less_silica_eV": -1.04, "slab_gap_eV": 2.808, "highest_filled_state_shares": {"O": 0.94, "Si": 0.0, "Hf": 0.06, "Na": 0.0, "Sn": 0.0}, "lowest_empty_state_shares": {"O": 0.58, "Si": 0.03, "Hf": 0.06, "Na": 0.01, "Sn": 0.33}, "threshold_shift_V": -0.586, "largest_force_left_eV_per_angstrom": 0.086, "dopants": {"Na": {"effective_coordination_number": 4.09, "oxygen_bond_angstrom": 2.452, "share_of_its_oxygens_on_Si": 0.56, "share_of_its_oxygens_on_Hf": 0.44}, "Sn": {"effective_coordination_number": 5.1, "oxygen_bond_angstrom": 2.023, "share_of_its_oxygens_on_Si": 0.33, "share_of_its_oxygens_on_Hf": 0.7}}, "Si_O_Si_bridges": 42, "oxygens_on_one_Si": 12, "O_O_bonds": 0}, "structure_from_the_learned_potentials": {"cell_angstrom": [10.5, 10.5, 29.0], "elements": "O Si O O O O O O O O O O O Si Si Si O O Si Si O O O O Si Si O Si Si O Si O Si O O O O Si O Si Si O O O Si O O O O O Si O O O O O O O Si O Si O Si O O Si Si Si Si O O O O Hf O O O Hf O O O Hf O O Hf O O Hf Hf O O Hf O O O O Hf O O O O Hf Hf O Hf O Hf Hf O Hf O O O Hf O O Hf O O Hf O O O Hf Hf O Hf O O O O Hf Hf O O Hf O O O O O Hf O O O Na Sn Sn O O Na Sn O O O O O Sn O O O Sn O O Sn", "tags": "100110001110111100110010000011100110110001111101011010011110000111001100121121222111221122211111122121222221211212221121221121112212211221112221111111111111111111111", "positions_angstrom": [[6.328, 1.058, 12.328], [8.002, 7.991, 6.072], [7.133, 3.147, 7.443], [7.816, 6.688, 9.549], [1.119, 6.732, 15.826], [8.863, 3.274, 5.535], [6.727, 7.056, 5.685], [1.797, 2.548, 8.522], [0.12, 8.279, 11.898], [1.671, 6.467, 10.836], [4.708, 6.0, 12.485], [3.029, 1.208, 6.608], [9.271, 0.199, 11.706], [5.568, 10.154, 12.322], [10.41, 6.46, 14.75], [2.697, 9.557, 12.114], [7.755, 9.486, 5.41], [6.931, 1.698, 5.186], [4.813, 4.822, 11.394], [2.983, 1.861, 16.183], [6.109, 5.636, 7.818], [7.339, 0.576, 7.546], [0.757, 4.404, 9.665], [2.779, 5.827, 8.423], [5.842, 5.8, 6.231], [6.678, 1.872, 8.313], [9.803, 2.257, 7.991], [6.895, 0.259, 5.988], [4.481, 9.086, 9.661], [2.505, 8.036, 12.795], [1.229, 7.169, 12.213], [10.271, 7.116, 8.203], [10.006, 3.238, 6.672], [1.487, 0.033, 12.473], [2.814, 6.615, 17.692], [5.298, 10.439, 5.99], [5.828, 5.283, 10.26], [6.712, 2.369, 11.477], [10.113, 4.796, 7.118], [2.876, 5.554, 6.824], [8.895, 7.682, 8.861], [6.9, 2.08, 9.888], [8.229, 2.704, 11.981], [5.591, 9.678, 10.747], [9.316, 9.107, 11.416], [4.015, 10.25, 12.747], [8.03, 8.326, 7.656], [3.322, 4.503, 10.742], [1.516, 6.285, 6.239], [2.214, 1.933, 14.786], [9.59, 1.771, 11.862], [4.183, 9.732, 8.155], [6.088, 9.363, 13.706], [0.881, 2.665, 6.023], [4.234, 6.1, 6.1], [9.262, 8.897, 9.829], [6.947, 0.979, 15.824], [3.079, 9.216, 10.523], [2.145, 5.273, 9.854], [3.01, 3.944, 6.63], [10.464, 6.344, 6.779], [6.355, 4.455, 5.416], [4.367, 0.51, 7.193], [0.694, 6.059, 13.312], [10.436, 2.141, 10.541], [6.234, 6.414, 9.222], [2.219, 2.569, 6.942], [7.271, 3.165, 5.83], [0.371, 2.856, 9.2], [5.159, 7.639, 9.316], [9.401, 7.14, 5.773], [5.075, 1.674, 8.096], [5.861, 9.767, 17.921], [9.213, 10.052, 23.386], [3.992, 10.007, 19.941], [0.388, 9.826, 20.148], [5.712, 8.588, 21.993], [9.149, 5.92, 19.619], [2.212, 0.811, 21.806], [2.213, 3.337, 21.994], [7.463, 0.845, 23.762], [7.502, 8.558, 18.326], [1.439, 9.62, 15.286], [9.145, 9.738, 17.94], [7.462, 7.47, 22.283], [3.961, 6.096, 23.754], [4.211, 8.307, 15.518], [3.813, 3.103, 18.648], [2.213, 10.054, 23.388], [3.964, 8.904, 23.814], [9.211, 0.806, 21.803], [5.644, 0.488, 19.698], [5.667, 2.214, 18.44], [5.554, 3.441, 11.887], [7.574, 1.97, 20.217], [7.515, 7.327, 20.106], [7.643, 6.018, 16.385], [3.963, 0.846, 23.758], [2.213, 8.586, 21.995], [6.213, 6.876, 17.797], [5.713, 6.062, 21.801], [2.395, 6.043, 19.617], [3.962, 2.221, 22.287], [9.212, 3.332, 21.998], [5.713, 4.805, 23.383], [7.46, 3.656, 23.813], [3.961, 7.472, 22.284], [0.325, 2.821, 17.859], [7.462, 8.904, 23.809], [2.321, 8.414, 16.463], [4.309, 4.809, 19.437], [0.464, 3.653, 23.813], [3.42, 5.445, 14.835], [5.714, 10.055, 23.386], [9.214, 8.583, 21.995], [0.46, 6.094, 23.763], [9.301, 0.44, 19.739], [10.378, 1.536, 16.076], [9.216, 6.055, 21.802], [2.118, 0.176, 19.62], [2.207, 6.06, 21.804], [3.963, 3.655, 23.812], [0.508, 6.691, 19.982], [5.61, 10.02, 15.953], [0.462, 7.466, 22.288], [9.152, 10.372, 14.434], [5.713, 6.219, 19.648], [3.969, 7.212, 20.185], [0.463, 8.903, 23.814], [7.462, 6.097, 23.754], [3.753, 1.952, 20.194], [2.212, 4.804, 23.386], [7.461, 2.218, 22.288], [8.879, 1.787, 18.011], [2.243, 1.689, 17.724], [0.463, 2.218, 22.287], [5.712, 3.338, 21.992], [7.441, 9.923, 19.88], [3.655, 3.348, 16.551], [9.546, 4.179, 18.737], [5.715, 0.812, 21.806], [9.213, 4.803, 23.386], [0.46, 0.843, 23.758], [1.947, 4.23, 18.661], [2.128, 9.378, 18.086], [1.762, 3.755, 13.426], [4.718, 6.788, 14.287], [7.499, 3.189, 18.592], [8.045, 8.454, 12.16], [0.479, 1.846, 19.768], [8.886, 3.242, 14.724], [8.758, 0.405, 16.357], [9.264, 5.423, 15.216], [7.23, 4.836, 19.693], [9.687, 7.846, 14.561], [6.672, 6.693, 14.668], [7.442, 8.798, 16.096], [2.356, 5.102, 16.463], [0.84, 3.928, 16.245], [4.062, 0.683, 16.151], [10.398, 2.172, 13.204], [7.981, 8.65, 14.12], [7.282, 4.187, 16.842], [8.808, 6.859, 17.852], [0.704, 0.632, 14.291]]}, "structure_after_r2SCAN": {"cell_angstrom": [10.5, 10.5, 29.0], "elements": "O Si O O O O O O O O O O O Si Si Si O O Si Si O O O O Si Si O Si Si O Si O Si O O O O Si O Si Si O O O Si O O O O O Si O O O O O O O Si O Si O Si O O Si Si Si Si O O O O Hf O O O Hf O O O Hf O O Hf O O Hf Hf O O Hf O O O O Hf O O O O Hf Hf O Hf O Hf Hf O Hf O O O Hf O O Hf O O Hf O O O Hf Hf O Hf O O O O Hf Hf O O Hf O O O O O Hf O O O Na Sn Sn O O Na Sn O O O O O Sn O O O Sn O O Sn", "tags": "100110001110111100110010000011100110110001111101011010011110000111001100121121222111221122211111122121222221211212221121221121112212211221112221111111111111111111111", "positions_angstrom": [[6.292, 0.997, 12.326], [8.002, 7.991, 6.072], [7.133, 3.147, 7.443], [7.832, 6.676, 9.552], [1.113, 6.44, 15.718], [8.863, 3.274, 5.535], [6.727, 7.056, 5.685], [1.797, 2.548, 8.522], [0.093, 8.178, 11.867], [1.694, 6.437, 10.768], [4.65, 5.947, 12.362], [3.029, 1.208, 6.608], [9.235, 0.13, 11.668], [5.571, 10.072, 12.283], [10.416, 6.196, 14.628], [2.715, 9.434, 12.057], [7.755, 9.486, 5.41], [6.931, 1.698, 5.186], [4.8, 4.739, 11.314], [3.052, 1.618, 15.997], [6.109, 5.636, 7.818], [7.339, 0.576, 7.546], [0.735, 4.38, 9.653], [2.779, 5.827, 8.423], [5.842, 5.8, 6.231], [6.678, 1.872, 8.313], [9.803, 2.257, 7.991], [6.895, 0.259, 5.988], [4.496, 9.042, 9.628], [2.49, 7.932, 12.747], [1.22, 7.076, 12.156], [10.271, 7.116, 8.203], [10.006, 3.238, 6.672], [1.492, -0.085, 12.34], [2.877, 6.322, 17.535], [5.298, 10.439, 5.99], [5.855, 5.216, 10.226], [6.702, 2.302, 11.478], [10.113, 4.796, 7.118], [2.876, 5.554, 6.824], [8.895, 7.682, 8.861], [6.912, 2.04, 9.888], [8.218, 2.628, 11.992], [5.6, 9.657, 10.697], [9.32, 9.046, 11.372], [4.021, 10.122, 12.715], [8.03, 8.326, 7.656], [3.32, 4.411, 10.653], [1.516, 6.285, 6.239], [2.269, 1.679, 14.616], [9.573, 1.693, 11.84], [4.183, 9.732, 8.155], [6.129, 9.226, 13.611], [0.881, 2.665, 6.023], [4.234, 6.1, 6.1], [9.3, 8.912, 9.782], [7.035, 0.723, 15.728], [3.1, 9.107, 10.479], [2.141, 5.225, 9.818], [3.01, 3.944, 6.63], [10.464, 6.344, 6.779], [6.355, 4.455, 5.416], [4.367, 0.51, 7.193], [0.714, 5.895, 13.185], [10.429, 2.105, 10.535], [6.254, 6.385, 9.226], [2.219, 2.569, 6.942], [7.271, 3.165, 5.83], [0.363, 2.833, 9.2], [5.18, 7.602, 9.298], [9.401, 7.14, 5.773], [5.075, 1.674, 8.096], [5.913, 9.461, 17.769], [9.284, 9.686, 23.208], [4.076, 9.65, 19.797], [0.475, 9.485, 19.964], [5.784, 8.223, 21.815], [9.212, 5.591, 19.439], [2.284, 0.446, 21.628], [2.285, 2.971, 21.817], [7.534, 0.48, 23.584], [7.548, 8.233, 18.158], [1.486, 9.348, 15.107], [9.213, 9.379, 17.779], [7.533, 7.104, 22.105], [4.032, 5.731, 23.576], [4.245, 8.074, 15.399], [3.888, 2.775, 18.468], [2.284, 9.688, 23.21], [4.035, 8.538, 23.636], [9.282, 0.44, 21.626], [5.706, 0.153, 19.527], [5.732, 1.902, 18.261], [5.533, 3.375, 11.851], [7.623, 1.62, 20.042], [7.578, 6.979, 19.926], [7.682, 5.685, 16.224], [4.034, 0.48, 23.58], [2.284, 8.221, 21.818], [6.263, 6.538, 17.618], [5.785, 5.697, 21.623], [2.463, 5.708, 19.456], [4.034, 1.856, 22.109], [9.284, 2.966, 21.82], [5.784, 4.44, 23.205], [7.531, 3.29, 23.635], [4.032, 7.107, 22.107], [0.398, 2.502, 17.712], [7.533, 8.538, 23.632], [2.336, 8.13, 16.3], [4.37, 4.468, 19.273], [0.535, 3.287, 23.635], [3.428, 5.178, 14.691], [5.785, 9.689, 23.208], [9.286, 8.217, 21.817], [0.531, 5.728, 23.585], [9.381, 0.079, 19.578], [10.444, 1.222, 15.966], [9.287, 5.69, 21.624], [2.21, -0.146, 19.476], [2.278, 5.695, 21.626], [4.035, 3.29, 23.635], [0.571, 6.344, 19.804], [5.672, 9.792, 15.81], [0.534, 7.101, 22.11], [9.204, 10.099, 14.305], [5.777, 5.873, 19.479], [4.04, 6.865, 20.011], [0.535, 8.537, 23.636], [7.533, 5.731, 23.576], [3.809, 1.595, 19.996], [2.284, 4.439, 23.208], [7.533, 1.853, 22.11], [8.953, 1.446, 17.873], [2.325, 1.41, 17.528], [0.534, 1.852, 22.109], [5.784, 2.972, 21.814], [7.512, 9.574, 19.717], [3.726, 3.097, 16.379], [9.609, 3.848, 18.574], [5.787, 0.446, 21.628], [9.284, 4.438, 23.209], [0.532, 0.478, 23.58], [2.002, 3.914, 18.495], [2.223, 9.122, 17.892], [1.764, 3.527, 13.338], [4.728, 6.54, 14.216], [7.569, 2.844, 18.426], [8.038, 8.33, 12.035], [0.564, 1.505, 19.6], [8.893, 2.941, 14.707], [8.826, 0.078, 16.23], [9.29, 5.119, 15.034], [7.29, 4.49, 19.513], [9.658, 7.57, 14.496], [6.681, 6.41, 14.53], [7.466, 8.526, 15.949], [2.382, 4.814, 16.329], [0.889, 3.619, 16.088], [4.148, 0.464, 15.955], [10.4, 2.011, 13.183], [7.995, 8.404, 13.992], [7.369, 3.846, 16.675], [8.854, 6.527, 17.666], [0.731, 0.404, 14.177]]}, "run_times": ["melt and quench of 2 cells with the learned potential PET-MAD, 64 runs (165 atoms): 2,116 to 9,102 s each on 4 vCPUs (AMD EPYC, Intel Xeon).", "r²SCAN relaxation, 128 runs (165 atoms): 138 to 1,027 s each on 16 vCPUs (AMD EPYC, Intel Xeon).", "HSE06 single point, 4 runs (165 atoms): 750 to 912 s each on 16 vCPUs (Intel Xeon)."]}